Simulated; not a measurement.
{"formula": "Nb2Pd9Ga", "space_group": "P4/mmm", "property": "optical response and colour of a metal", "method": {"name": "r²SCAN", "program": "dft", "known_error": "In our tests on 21 metals, its reflectance near 633 nm missed the measured one by 4 percentage points in the median, but by 19 to 28 in copper, TiN and AuAl₂, and in an earlier test by 38 in VN."}, "notes": ["The spectrum is that of independent particles, without local fields or spin–orbit coupling. The free electrons' damping isn't calculated, but taken as 0.1 eV. The transitions between bands are smeared by 0.1 eV, and their lifetimes, which would smooth peaks and dips, are left out.", "A reflectance is a flat surface's at normal incidence, and the colour is that of its mirror reflection in daylight. They and ε are means over polarisations. The film is free-standing and has that mean ε, and the sunlight is AM1.5G. The sphere is far smaller than the wavelength, and a value for a range is a mean over photon energy.", "The lowest plasmon is taken as the first energy at which ε₁ rises through zero with an ε₂ under 2, or under 5 if that zero is sharp. The strongest peak of energy loss can lie far higher. Over 8 eV ε₁ often grazes zero, so the plasmon can be many eV wide, and another zero could have counted. Its energy hasn't been tested against measurement."], "caution": "The crystal's structure or ground state is in some doubt; see the notes after the results.", "structure": {"cell": {"a": 3.917, "c": 11.805}, "sites": [["Nb", "2g", 0, 0, 0.3275], ["Pd", "1c", 0.5, 0.5, 0], ["Pd", "2e", 0, 0.5, 0.5], ["Pd", "2h", 0.5, 0.5, 0.3346], ["Pd", "4i", 0, 0.5, 0.1679], ["Ga", "1a", 0, 0, 0]], "relaxed_in": "r²SCAN", "starting_structure": "a calculated one from the Alexandria database"}, "values": {"unscreened_plasma_energy_of_free_electrons_eV": 2.86, "least_unscreened_plasma_energy_over_polarisations_eV": 2.45, "polarisation_of_plasmon_and_onset": "across c", "lowest_plasmon_eV": 20.99, "interband_onset_eV": null, "reflectance_percent": {"450 nm": 60, "550 nm": 64, "633 nm": 62, "650 nm": 62}, "permittivity_at_633_nm": {"ε1": 6.3, "ε2": 41}, "interband_ε2": {"0.5 eV": 35, "0.75 eV": 31, "1 eV": 36, "1.25 eV": 40, "1.5 eV": 45, "2 eV": 41, "3 eV": 25, "5 eV": 6.9}, "colour_CIELAB": {"L*": 84, "a*": -1, "b*": 2, "C*": 3}, "sunlight_absorbed_by_an_opaque_piece_percent": 39, "daylight_through_a_10_nm_film_percent": 11, "width_of_hyperbolic_range_eV": 0.0, "absorption_of_a_small_sphere_in_water_um2_per_um3": {"400 to 700 nm": 8.8, "700 to 1350 nm": 2.5}, "mean_interband_ε2_from_800_to_2500_nm": 37}, "ground_state": {"method": "r²SCAN", "program": "dft", "energy_above_hull_meV_per_atom": 44, "magnetic_order": "none", "kind_of_order_is_decided_in_this_method": false}, "notes_on_the_results": {"notes": ["The free electrons' plasma energy is 2.86 eV (3.0 across c and 2.4 along c). The plasmon is given for light polarised across c, where the crystal conducts best. That polarisation's ε₁ first rises through zero at 0.49 eV, but with an ε₂ of 44 that is too damped to count as a plasmon. The lowest zero that is sharp, or has little loss, is the plasmon at 20.99 eV.", "Up to 8 eV, the mean ε₂ of the transitions between bands has a local peak of 45 at 1.5 eV. For light polarised across c, the ε₂ of the transitions between bands is already over 1 at 0.3 eV, the lowest energy that is looked at, so no onset is given. A clear window, in which it stays under 1 just above the plasmon, is looked for only where the plasmon lies under 5 eV.", "The absorption of a small sphere of it in water has no strong, clear peak between 0.5 and 5 eV, but rises to 76 μm² per μm³ by 5 eV. The sphere's plasmon needs ε₁ near −3.5 and a small ε₂.", "From 2.09 eV to 2.32 eV, ε₁ is negative for one polarisation and positive for another, and that is the widest of several such stretches. But to count as hyperbolic it has to be larger in size than ε₂ in both, and no such range is 0.05 eV wide. Within that stretch it comes nearest at 2.12 eV, where ε is −2.4 + 41i across c and 1.8 + 37i along c.", "The remaining notes are on the crystal's structure and ground state.", "The magnetic order is undecided, since the lowest states are too close to rank with confidence."]}, "run_times": {"this_property": ["r²SCAN single point with independent-particle optics (12 atoms, 324 k-points, 162-point k-mesh for the optics, 214 bands, k·p interpolation between the k-points): 5.6 min on 4 vCPUs (Intel Xeon)."]}}